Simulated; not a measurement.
{"formula": "BiTi2Se6", "space_group": "C2/m", "property": "electric field gradients and quadrupole couplings", "method": {"name": "r²SCAN+rVV10", "program": "dft", "known_error": "In our tests on 74 crystals, 83 quadrupole couplings of various elements lay typically 10% from the measured ones, and within 25% four times in five, though small ones can be far off."}, "notes": ["The gradients are for atoms at rest. Vzz is the tensor's principal value of largest size. A coupling is the size of eQVzz/h, for the isotope's tabulated quadrupole moment Q (Stone, IAEA, INDC(NDS)-0833, 2021, and for Bi arXiv:2503.19488). A site's number counts its element's sites in the structure's order. The gradients are calculated with harder PAW data than usual, which can change the gradients at elements other than Bi by about a tenth.", "Spin–orbit coupling is left out, which can move the gradients at and beside Bi. In our tests it moved some heavy elements' by next to nothing, and Bi's in Bi₂Se₃ by over half."], "caution": "Some of these results are doubtful; see the notes after them.", "structure": {"cell": {"a": 16.685, "b": 3.646, "c": 7.466, "beta": 102.12}, "sites": [["Ti", "4i", 0.3283, 0, 0.6549], ["Bi", "2a", 0, 0, 0], ["Se", "4i", 0.1757, 0, 0.1073], ["Se", "4i", 0.1717, 0, 0.5897], ["Se", "4i", 0.4853, 0, 0.7022]], "relaxed_in": "r²SCAN+rVV10", "starting_structure": "a guess, made by putting other elements into a known structure and scaling its cell"}, "values": {"sites": {"Ti": {"Vzz_1e21_V_per_m2": -1.57, "asymmetry": 0.29, "isotope": "49Ti", "quadrupole_coupling_size_MHz": 9.38, "highest_NQR_line_MHz": 1.99}, "Bi": {"Vzz_1e21_V_per_m2": 14.4, "asymmetry": 0.53, "Vzz_axis": "at 67° to its shortest bond (to Se)", "isotope": "209Bi", "quadrupole_coupling_size_MHz": 147, "highest_NQR_line_MHz": 23.9}, "Se1": {"Vzz_1e21_V_per_m2": 10.4, "asymmetry": 0.72}, "Se2": {"Vzz_1e21_V_per_m2": -4.42, "asymmetry": 0.72}, "Se3": {"Vzz_1e21_V_per_m2": 20.6, "asymmetry": 0.75}}}, "ground_state": {"method": "r²SCAN+rVV10", "program": "dft", "energy_above_hull_meV_per_atom": 92, "magnetic_order": "none"}, "notes_on_the_results": {"notes": ["By Löwdin's projections, Bi's p orbital along the axis of Vzz holds 0.77 electrons, and the two across it 0.80 each on average. These counts move charge from anions to cations, so they compare only between sites with like neighbours, and to about 0.03 electron. In our tests an imbalance of under 0.2 electron followed the gradient poorly.", "At Ti, Se1, Se2 and Se3, a coarser mesh of k-points may change the gradient by up to a quarter, or by 0.04 × 10²¹ V/m² where it is small."]}, "run_times": {"this_property": ["r²SCAN+rVV10 single point with electric field gradients, 2 runs (9 atoms, 800 eV cutoff): 51 s (972 k-points) and 60 s (1,920 k-points) on 16 vCPUs (AMD EPYC).", "r²SCAN+rVV10 single point (9 atoms, 450 k-points): 23 s on 16 vCPUs (AMD EPYC).", "Together these used 36 vCPU-minutes."]}}